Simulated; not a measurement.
{"formula": "SrAl12O19", "space_group": "P6_3/mmc", "property": "infrared spectrum", "method": {"name": "r²SCAN, from the harmonic vibrations at Γ and the Born charges", "program": "dft", "known_error": "In our tests of r²SCAN on 200 measured infrared and Raman lines of 41 crystals, half of the frequencies were within 1.6% and nine in ten within 7%, soft ones worst, but no intensity was compared with a measurement."}, "notes": ["By symmetry, the optical modes are 11A1g + 14E1g + 17E2g, seen in Raman spectra alone; 13A2u + 17E1u, seen in infrared spectra alone; and 3A1u + 4A2g + 13B1g + 4B1u + 3B2g + 12B2u + 15E2u, seen in neither.", "The lines are at their harmonic, transverse frequencies, and a negative one is imaginary. Stability away from Γ wasn't calculated. Only some are described one by one, mostly the strongest. Intensities are areas, averaged over directions and for a mole of the formula as it's written. A relative one has the largest as 100, and is null where symmetry forbids the line. Brackets give the direction of the field that is absorbed. Only the main shares of the kinetic energy are given. A line with no motion named may still stretch bonds.", "The remaining notes are on the crystal's structure and ground state.", "The gap in r²SCAN is typically 20 to 30% too narrow, by our tests."], "caution": "Some of these results are doubtful; see the notes after them.", "structure": {"cell": {"a": 5.572, "c": 21.921}, "sites": [["Sr", "2c", "1/3", "2/3", 0.25], ["Al", "2a", 0, 0, 0], ["Al", "2b", 0, 0, 0.25], ["Al", "4f", "1/3", "2/3", 0.5284], ["Al", "4f", "1/3", "2/3", 0.6906], ["Al", "12k", 0.1682, 0.3364, 0.1088], ["O", "4e", 0, 0, 0.1496], ["O", "4f", "1/3", "2/3", 0.0543], ["O", "6h", 0.8184, 0.6368, 0.25], ["O", "12k", 0.1548, 0.3096, 0.552], ["O", "12k", 0.4976, 0.9952, 0.1482]], "relaxed_in": "r²SCAN", "starting_structure": "a calculated one from the Materials Project"}, "values": {"infrared_active_lines": 30, "strongest_line_cm-1": null, "as_calculated_for_the_unstable_structure": {"strongest_line_cm-1": 590, "its_intensity_km_per_mol": 5354, "total_intensity_km_per_mol": 25028, "highest_polar_longitudinal_frequency_cm-1": 917, "lines": [{"frequency_cm-1": -114, "symmetry": "A2u (∥ c)", "relative_intensity": 14, "raman_active": false, "kinetic_energy": "Al 86%"}, {"frequency_cm-1": -61, "symmetry": "B1g", "relative_intensity": null, "raman_active": false, "kinetic_energy": "Al 73%, Sr 19%"}, {"frequency_cm-1": 390, "symmetry": "E1u (⊥ c)", "relative_intensity": 34, "raman_active": false, "kinetic_energy": "Al 59%, O 41%"}, {"frequency_cm-1": 441, "symmetry": "A2u (∥ c)", "relative_intensity": 73, "raman_active": false, "kinetic_energy": "O 51%, Al 49%"}, {"frequency_cm-1": 466, "symmetry": "E1u (⊥ c)", "relative_intensity": 25, "raman_active": false, "kinetic_energy": "O 56%, Al 43%"}, {"frequency_cm-1": 590, "symmetry": "E1u (⊥ c)", "relative_intensity": 100, "raman_active": false, "kinetic_energy": "O 59%, Al 41%", "motion": "stretches Al–O"}, {"frequency_cm-1": 692, "symmetry": "E1u (⊥ c)", "relative_intensity": 43, "raman_active": false, "kinetic_energy": "O 75%, Al 25%", "motion": "stretches Al–O"}, {"frequency_cm-1": 749, "symmetry": "A2u (∥ c)", "relative_intensity": 27, "raman_active": false, "kinetic_energy": "O 69%, Al 31%", "motion": "stretches Al–O"}, {"frequency_cm-1": 776, "symmetry": "E1u (⊥ c)", "relative_intensity": 24, "raman_active": false, "kinetic_energy": "O 59%, Al 41%", "motion": "stretches Al–O"}, {"frequency_cm-1": 887, "symmetry": "B2u", "relative_intensity": null, "raman_active": false, "kinetic_energy": "O 58%, Al 42%", "motion": "stretches Al–O"}], "all_absorbing_lines_cm-1": [-114, 124, 150, 205, 255, 292, 322, 339, 347, 371, 390, 441, 455, 464, 466, 498, 530, 554, 578, 590, 613, 674, 689, 692, 698, 732, 749, 776, 781, 839], "their_relative_intensities": [14, 4, 8, 0, 0, 6, 1, 12, 10, 19, 34, 73, 4, 1, 25, 12, 10, 3, 7, 100, 8, 0, 15, 43, 1, 5, 27, 24, 0, 0]}}, "ground_state": {"method": "r²SCAN", "program": "dft", "energy_above_hull_meV_per_atom": 0, "magnetic_order": "none"}, "notes_on_the_results": {"notes": ["No line or strength counts as a value, since the structure is unstable.", "The Born charges, as means over directions and each element's atoms, are 2.58 for Sr, 2.91 for Al and −1.98 for O.", "An imaginary frequency means that in r²SCAN the crystal would distort along that vibration. Moving the atoms along the vibration at 114i cm⁻¹ would lower the space group to P6_3mc."]}, "run_times": {"this_property": ["r²SCAN DFPT Γ-point phonons, permittivity and Born charges with their ground state (64 atoms, 32 k-points, 32-point k-mesh for the field's response in a reduced basis): 23 min on 16 vCPUs (AMD EPYC)."]}}